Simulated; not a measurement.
{"formula": "KEu(SeO3)2", "space_group": "C2/c", "property": "effective masses", "method": {"name": "r²SCAN without spin–orbit coupling or phonons, as the bare bands' conductivity masses, averaged over each edge's carriers at 300 K", "program": "The DFT code and BoltzTraP2 26.3.1"}, "notes": ["A carrier's mass is the harmonic mean over directions.", "The distance to the next band is the least at one k-point, among the states within 0.1 eV of the edge.", "A density-of-states mass is that of one band with both spins which would hold as many carriers.", "Spin–orbit coupling on its heavy atoms can change the masses markedly.", "The moments are held in their order, which a real crystal may have lost at 300 K. Another order, even of nearly the same energy, can halve or double a heavy mass.", "Values are capped at 50 mₑ. A heavier mass is only rough, and the interpolation's noise can make it far too light.", "Coordinates of k are in the reciprocal axes of the conventional cell.", "The remaining notes are on the crystal's structure and ground state.", "r²SCAN puts Eu's filled 4f levels too high, which narrows the gap of a compound of divalent Eu or closes it, and its volume can be 5% too small. It also binds trivalent Eu too weakly, by about 0.6 eV for each Eu atom beyond its usual error, in our test against measurement.", "Beside the open 4f shell of trivalent Ce, Eu or Yb, the gap in r²SCAN usually opens at the 4f levels, and was 4 to 8 times too narrow in our tests on five oxides.", "r²SCAN can choose the wrong magnetic order, or give one to a crystal that really has none."], "caution": "Some of these results are doubtful; see the notes after them.", "structure": {"cell": {"a": 8.235, "b": 10.809, "c": 7.485, "beta": 102.61}, "sites": [["K", "4e", 0, 0.1617, 0.25], ["Eu", "4e", 0, 0.5683, 0.25], ["Se", "8f", 0.2056, 0.1236, 0.8258], ["O", "8f", 0.0852, 0.3852, 0.0679], ["O", "8f", 0.1874, 0.2664, 0.7316], ["O", "8f", 0.2175, 0.0267, 0.652]], "relaxed_in": "r²SCAN", "starting_structure": "a guess, made by putting other elements into another crystal's structure, and relaxing or resizing it with learned potentials"}, "values": {"electron_mass_mₑ": 46, "electron_masses_by_direction_mₑ": {"at 5° from the normal to the ab plane": 27, "along b": 50, "at 5° from a": "over 50"}, "electron_density_of_states_mass_mₑ": 18, "effective_density_of_conduction_states_at_300_K_per_cm3": 2e+21, "conduction_bottom_at": "zone-boundary point k = (0.5, 0.5, 0)", "distance_to_the_next_conduction_band_of_its_spin_eV": 0.0, "distance_to_the_conduction_bottom_of_the_other_spin_eV": 3.84, "hole_mass_mₑ": 5.7, "hole_masses_by_direction_mₑ": {"at 17° from a": 2.7, "at 17° from the normal to the ab plane": 10, "along b": 19}, "hole_density_of_states_mass_mₑ": 6.2, "effective_density_of_valence_states_at_300_K_per_cm3": 3.9e+20, "valence_top_at": "zone-boundary point k = (0, 1, 0)", "distance_to_the_next_valence_band_of_its_spin_eV": 0.0, "distance_to_the_valence_top_of_the_other_spin_eV": 0.05}, "ground_state": {"method": "r²SCAN", "program": "dft", "energy_above_hull_meV_per_atom": 0, "magnetic_order": "ferromagnetic", "kind_of_order_is_decided_in_this_method": false}, "notes_on_the_results": {"notes": ["Electrons, whose edge lies at the zone-boundary point k = (0.5, 0.5, 0): 27.4 mₑ at 5° from the normal to the ab plane, 49.6 along b and 120 at 5° from a, with a harmonic mean of 46.4. Their density-of-states mass, that of one band with both spins which would hold as many carriers as all their valleys do, is 18.3 mₑ. At the edge's own wavevector, the next band of its spin lies 0.09 eV higher. Among the states within 0.1 eV of the edge, that vertical distance falls to zero. The other spin's edge lies about 3.84 eV higher.", "HSE06 puts the conduction bottom at zone-boundary point k = (0, 1, 0), so the electrons' masses may differ from these.", "The gap of these bands, 0.41 eV, is well under HSE06's, 2.43, so their edges may be other states than the real ones, or have other shapes.", "The remaining notes are on the crystal's structure and ground state.", "Its Eu has a moment of about 6 μB, which marks it as trivalent, or nearly so. The real trivalent ion has no moment in its ground state, since its orbital moment, which is left out here, cancels its spin. r²SCAN also puts its one empty majority-spin 4f level at or just above the Fermi level, which closes any real gap or makes it far too narrow.", "The magnetic order is undecided, since the lowest states are too close to rank with confidence."], "on_the_method": {"known_error": "We have no test on magnets or on bands as narrow as its electrons' and holes', whose masses depend strongly on the functional, and whose real carriers often hop as small polarons."}}, "run_times": {"this_property": ["r²SCAN single point with band energies, 5 runs (20 atoms, 144 k-points, spin-polarised): from 41 s (bands at 62 k-points) to 2.3 min (bands at 320 k-points) on 16 vCPUs (Intel Xeon), summing to 6.8 min.", "BoltzTraP2, band interpolation and Boltzmann transport (20 atoms, 14 bands, 381 irreducible k-points): 6 s on 4 vCPUs (AMD EPYC).", "Together these used 1.8 vCPU-hours."]}}